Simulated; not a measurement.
{"formula": "Ba2MgAu6Al", "space_group": "R-3m", "property": "relaxed structure and formation energy", "method": {"name": "r²SCAN", "program": "dft", "known_error": "On alloys and other crystals with few anions or none in our tests, it missed measured formation enthalpies by 0.05 eV per atom and volumes by 1.5% on average. Its competing phases and elements may have used any of our builds. Put on one zero, their energies agreed within 0.13 meV per atom in nine of ten, but about one magnetic run in fifty ended in another state."}, "notes": ["A learned potential took the relaxation's first steps, and DFT finished it. No distortion of lower symmetry was looked for, except any that an order of spins or orbitals brings, so the crystal may be unstable against one.", "The values with spin–orbit coupling rest on a further run, with no atom moved. All the others leave it out.", "The hull is built from a list of measured and predicted phases of these elements, in the same method. Most of those were relaxed by a learned potential and then loosely by DFT, which in a few left the potential's cell as it was.", "In our tests the cohesive energies of 22 transition metals missed by 0.4 eV per atom on average, and a compound carries its elements' errors in proportion.", "The states at the Fermi level are averaged over about 0.1 eV.", "The formation energy is relative to bcc Ba, hcp Mg, fcc Au and fcc Al.", "Our list of phases has no other structure of this formula, so none was compared."], "values": {"formation_energy_eV_per_atom": -0.638, "energy_above_hull_meV_per_atom": 83, "cohesive_energy_eV_per_atom": 3.63, "band_gap_eV": 0.0, "states_at_fermi_level_per_eV_per_atom": 0.4, "unenhanced_sommerfeld_coefficient_mJ_per_K2_per_mol_of_atoms": 0.95, "density_g_per_cm3": 9.97, "volume_Å3_per_atom": 25.1, "magnetic_order": "none", "formation_energy_with_spin_orbit_eV_per_atom": -0.636, "band_gap_with_spin_orbit_eV": 0.0, "states_at_fermi_level_with_spin_orbit_per_eV_per_atom": 0.43, "dimensions_of_bonding": 3, "is_polar": false, "nearest_neighbours_Å": {"Au–Al": 2.51, "Mg–Au": 2.67, "Ba–Au": 3.49}, "neighbours": {"Ba": "12 Au (3 at 3.49, 6 at 3.66 and 3 at 3.82 Å), 1 Al at 3.97 Å, 3 Mg at 4.09 Å and 3 Ba at 4.39 Å", "Mg": "6 Au at 2.67 Å and 6 Ba at 4.09 Å [icosahedron]", "Au": "1 Al at 2.51 Å, 1 Mg at 2.67 Å, 4 Au (2 at 2.86 and 2 at 3.00 Å) and 4 Ba (1 at 3.49, 2 at 3.66 and 1 at 3.82 Å)", "Al": "6 Au at 2.51 Å and 2 Ba at 3.97 Å"}, "lowest_mixture_of_other_formulas": [{"formula": "BaAu2", "space_group": "P6/mmm", "share_of_atoms": 0.45, "formation_energy_eV_per_atom": -0.816, "structure_is_from": "the Materials Project"}, {"formula": "MgAu", "space_group": "Pm-3m", "share_of_atoms": 0.2, "formation_energy_eV_per_atom": -0.61, "structure_is_from": "the Materials Project"}, {"formula": "BaAu5Al2", "space_group": "Pnma", "share_of_atoms": 0.2, "formation_energy_eV_per_atom": -0.625, "structure_is_by_analogy": true}, {"formula": "BaAu3Al2", "space_group": "Pnma", "share_of_atoms": 0.15, "formation_energy_eV_per_atom": -0.714, "structure_is_by_analogy": true}], "energy_above_that_mixture_meV_per_atom": 83}, "structure": {"cell": {"a": 6.893, "c": 18.303}, "sites": [["Ba", "6c", 0, 0, 0.2829], ["Mg", "3a", 0, 0, 0], ["Au", "18h", 0.1384, 0.8616, 0.1147], ["Al", "3b", 0, 0, 0.5]], "relaxed_in": "r²SCAN", "before_relaxation": {"source": "a calculated one from the Alexandria database", "space_group": "R-3m", "cell": {"a": 6.95, "c": 18.53}, "sites": [["Ba", "6c", 0, 0, 0.2819], ["Mg", "3a", 0, 0, 0], ["Au", "18h", 0.1397, 0.8603, 0.1133], ["Al", "3b", 0, 0, 0.5]]}}, "notes_on_the_results": {"notes": ["No lower state came from starting with parallel spins."]}, "run_times": {"relaxation_and_ground_state": ["The learned potential PET-MAD, first guess at the structure, which DFT may not use (10 atoms): 10 s on 4 vCPUs (AMD EPYC).", "r²SCAN single point, 5 runs (10 atoms): from 12 s (5×5×5 k-mesh, light settings) to 29 s (7×7×7 k-mesh) on 4 vCPUs (Intel Xeon), summing to 97 s.", "r²SCAN relaxation (10 atoms, 196 k-points, 4 steps): 17 s on 16 vCPUs (Intel Xeon).", "r²SCAN single point with band energies (10 atoms, 6×6×6 k-mesh, bands at 111 k-points): 33 s on 16 vCPUs (Intel Xeon).", "r²SCAN single point with density of states (10 atoms, 108 k-points, 864-point k-mesh for the density of states): 8 s on 16 vCPUs (AMD EPYC).", "r²SCAN+SOC single point with density of states (10 atoms, 108 k-points, 864-point k-mesh for the density of states): 22 s on 16 vCPUs (AMD EPYC).", "Together these used 28 vCPU-minutes."]}}